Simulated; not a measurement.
{"formula": "Rh2TaIn", "space_group": "I4/mmm", "property": "Bader charges", "method": {"name": "r²SCAN, with Bader's analysis of the density", "program": "our DFT code", "known_error": "In our tests on over 100 crystals, our DFT code's and VASP's mean charges of an element differed by 0.01 e in the median, and by about 0.3 e at most, in perchlorates, where our DFT code's match a calculation with all the electrons."}, "notes": ["A Bader charge is not an oxidation state: in a salt it's usually smaller, and in an alloy it also counts how the atoms share the space.", "Our own script averages the atoms' charges, and gives any maximum of the density on a bond between two like atoms of a non-metal or metalloid to those atoms.", "Electrons between the atoms, as in an electride, count as an atom's unless the density has a maximum there.", "The values leave out spin–orbit coupling."], "values": {"mean_charges_e": {"Rh": -0.9, "Ta": 1.39, "In": 0.42}, "mean_basin_volumes_Å3": {"Rh": 17.6, "Ta": 13.7, "In": 14.9}}, "structure": {"cell": {"a": 4.162, "c": 7.373}, "sites": [["Rh", "4d", 0, 0.5, 0.25], ["Ta", "2a", 0, 0, 0], ["In", "2b", 0, 0, 0.5]], "relaxed_in": "r²SCAN", "starting_structure": "a calculated one from the Alexandria database"}, "ground_state": {"method": "r²SCAN", "program": "our DFT code", "energy_above_hull_meV_per_atom": 0, "magnetic_order": "none"}, "run_times": {"this_property": ["Our DFT code, r²SCAN single point with Bader charges (4 atoms, 3,456 k-points): 37 s on 4 vCPUs (Intel Xeon)."]}}